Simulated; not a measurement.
{"formula": "YSc2PdO", "space_group": "P4/mmm", "property": "orbital make-up of the electronic states", "method": {"name": "r²SCAN, with Löwdin's projections of the states", "program": "our DFT code", "known_error": "In our tests on 61 crystals, our DFT code and VASP agreed within 0.05 eV on a centre and 1 point on a share nine times in ten, but another choice of orbitals often changes a share by 10 to 60% of itself, and typically moves a centre by 0.1 eV, or by 0.3 for an early metal's d and 0.7 for a metal's p."}, "notes": ["Our DFT code projects the states on free atoms' orbitals, made orthogonal by Löwdin's method, and our own script averages over energy, so counts and shares are approximate.", "A shell's centre is the mean energy of the middle 80% of its filled states, over all its element's atoms, and its marks are the means around their 10% and 90% points. Its count includes its share of the bonds, so a formally empty shell has one too.", "What a shell has below the lowest energy that is counted, as in the 2s bands of N, O and F, is left out, so its count can be short.", "Energies are from the Fermi level, and states are counted down to −12 eV. A shell may have gaps between its marks, so its centre is a mean and needn't be a level. Weight in a distant band can pull a mark far out, and the centre too.", "Densities of states are of both spins, and are converged to about 5%, except beside narrow peaks and in dips. Those at the Fermi level are averaged over about 0.1 eV, so beside a steep edge they take in its tail.", "The rest of the states lies in shells that aren't named, such as most elements' outer s, or in no orbital, as between the atoms. Most metals' empty p shells aren't projected on, so their neighbours' counts and shares take in part of that weight.", "The d shells of Y and Sc are wide enough to take in part of the neighbours' states, so their weight in the filled states and at the Fermi level can be too high."], "caution": "The crystal's structure or ground state is in some doubt; see the notes after the results.", "values": {"filled_shells": {"Y 4d": {"electrons_per_atom": 2.1, "centre_eV": -2.09, "lower_mark_eV": -6.1, "upper_mark_eV": -0.2}, "Sc 3d": {"electrons_per_atom": 1.7, "centre_eV": -1.87, "lower_mark_eV": -6.7, "upper_mark_eV": -0.1}, "Pd 4d": {"electrons_per_atom": 9.2, "centre_eV": -3.13, "lower_mark_eV": -3.5, "upper_mark_eV": -2.6}, "O 2p": {"electrons_per_atom": 4.9, "centre_eV": -6.97, "lower_mark_eV": -7.7, "upper_mark_eV": -6.2}}, "states_at_the_fermi_level_per_eV_per_atom": 0.97, "mean_states_per_eV_per_atom_in_ranges_from_the_fermi_level": {"−1.5 to 0 eV": 0.58, "−0.3 to 0 eV": 0.84, "0 to 0.3 eV": 0.93, "0 to 1.5 eV": 0.84}, "shares_at_the_fermi_level_percent": {"Sc 3d": 59, "Y 4d": 21, "Pd 4d": 6, "the rest": 13}, "states_at_the_fermi_level_per_eV_per_atom_of_its_element": {"Y 4d": 1.04, "Sc 3d": 1.42, "Pd 4d": 0.3, "O 2p": 0.024}}, "structure": {"cell": {"a": 4.317, "c": 4.769}, "sites": [["Y", "1a", 0, 0, 0], ["Sc", "2e", 0, 0.5, 0.5], ["Pd", "1c", 0.5, 0.5, 0], ["O", "1b", 0, 0, 0.5]], "relaxed_in": "r²SCAN", "starting_structure": "a calculated one from the Alexandria database"}, "ground_state": {"method": "r²SCAN", "program": "our DFT code", "energy_above_hull_meV_per_atom": 113, "magnetic_order": "ferromagnetic", "kind_of_order_is_decided_in_this_method": false}, "notes_on_the_results": {"notes": ["Within 1.5 eV of the Fermi level the density of states, per eV and atom and averaged over about 0.1 eV, is highest (1.07) at the upper end of that range. Within 1.5 eV of the Fermi level it is lowest (0.32) at the lower end of that range.", "The remaining notes are on the crystal's structure and ground state.", "The magnetic order is undecided, since the lowest states are too close to rank with confidence. DFT often gives a metal weak moments that the real one lacks, so this one's may not be real."]}, "run_times": {"this_property": ["Our DFT code, r²SCAN single point with density of states (5 atoms, 8×8×8 k-mesh, 3,150-point k-mesh for the density of states, spin-polarised): 23 s on 16 vCPUs (Intel Xeon)."]}}